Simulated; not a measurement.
{"formula": "PtSi3As2", "space_group": "P1", "property": "Seebeck coefficient against doping and temperature", "of": {"carriers": "electrons"}, "method": {"name": "Boltzmann equation at a constant relaxation time, on r²SCAN's bands with spin–orbit coupling", "program": "The DFT code and BoltzTraP2 26.3.1", "known_error": "In our tests on 18 doped crystals with gaps under 1 eV in r²SCAN, it missed 76 measured coefficients by 24 μV/K in the median, and nine in ten by under 100. Our checks add no k-points between the lines that a note describes, so a value can occasionally be off by several times what they show, above all where many bands cross near an edge, as in a supercell."}, "notes": ["The undoped values hang on the gap, and the coefficient above all on the assumption that electrons and holes have the same relaxation time. At 300 K they hold only for a perfect crystal, since a real one's defects can outnumber so few carriers.", "Each mass is that of one parabolic band with as many electrons and the same conductivity or Seebeck coefficient. Those are of the electrons alone, and count the undoped crystal's own among them.", "The values without an axis are for grains of all orientations side by side. In so low a symmetry the axes are the conductivity's principal ones, which are found anew at each doping and temperature.", "While one sign of carrier conducts, the coefficient depends on how the relaxation time changes with energy, and not on its length. The second set of values has scattering in proportion to the density of states, which in doped crystals missed measurements by more, nearly always falling short, and sometimes had the wrong sign.", "Doping only moves the Fermi level in the static crystal's bands, which is crude at 10²¹ per cm³. Phonon drag and polarons are left out, and whether the crystal can be so doped or so heated isn't calculated."], "caution": "Some of these results are doubtful; see the notes after them.", "structure": {"cell": {"a": 4.981, "b": 5.672, "c": 8.334, "alpha": 91.86, "beta": 93.25, "gamma": 108.06}, "sites": [["Pt", "1a", 0, 0, 0], ["Pt", "1a", 0.1417, 0.277, 0.428], ["Si", "1a", 0.1945, 0.7468, 0.8361], ["Si", "1a", 0.3239, 0.0518, 0.2341], ["Si", "1a", 0.4845, 0.312, 0.6563], ["Si", "1a", 0.7251, 0.6182, 0.102], ["Si", "1a", 0.8125, 0.2491, 0.1872], ["Si", "1a", 0.8188, 0.9044, 0.5021], ["As", "1a", 0.3373, 0.4081, 0.9124], ["As", "1a", 0.4394, 0.6853, 0.3144], ["As", "1a", 0.6402, 0.9866, 0.7515], ["As", "1a", 0.9402, 0.5613, 0.5942]], "relaxed_in": "r²SCAN", "starting_structure": "a calculated one from the Alexandria database"}, "values": {"net_doping_per_cm3": [1e+18, 1e+19, 1e+20, 1e+21], "seebeck_coefficient_microvolt_per_K": {"300 K": [-372, -191, -107, -30], "600 K": [-460, -334, -185, -61], "900 K": [-173, -345, -239, -87]}, "seebeck_coefficient_with_scattering_by_density_of_states_microvolt_per_K": {"300 K": [-309, -126, -9, -15], "600 K": [-386, -214, -65, -23], "900 K": [-258, -261, -119, -33]}, "seebeck_coefficient_by_axis_microvolt_per_K": {"best conducting": {"300 K": [-372, -190, -88, -34], "600 K": [-478, -314, -163, -66], "900 K": [-279, -359, -220, -91]}, "second": {"300 K": [-356, -174, -158, -27], "600 K": [-450, -372, -240, -55], "900 K": [null, -426, -280, -80]}, "third": {"300 K": [-430, -267, -88, -25], "600 K": [-404, -351, -135, -57], "900 K": [null, -122, -186, -92]}}, "conductivity_over_relaxation_time_1e18_per_ohm_m_s": {"300 K": [0.11, 1.1, 9.7, 74], "600 K": [0.11, 0.99, 9.2, 70], "900 K": [0.56, 1.1, 8.4, 65]}, "conductivity_over_relaxation_time_by_axis_1e18_per_ohm_m_s": {"best conducting": {"300 K": [0.22, 2.2, 18, 120], "600 K": [0.2, 1.8, 15, 110], "900 K": [0.76, 1.7, 13, 100]}, "second": {"300 K": [0.093, 0.87, 7.8, 93], "600 K": [0.087, 0.76, 9.0, 88], "900 K": [0.5, 1.0, 9.5, 82]}, "third": {"300 K": [0.022, 0.23, 3.8, 13], "600 K": [0.051, 0.41, 3.2, 13], "900 K": [0.41, 0.48, 2.6, 13]}}, "undoped_seebeck_coefficient_microvolt_per_K": {"300 K": -159, "600 K": -129, "900 K": -125}, "undoped_seebeck_coefficient_with_scattering_by_density_of_states_microvolt_per_K": {"300 K": -586, "600 K": -351, "900 K": -245}, "undoped_seebeck_coefficient_by_axis_microvolt_per_K": {"best conducting": {"300 K": -347, "600 K": -272, "900 K": -219}, "second": {"300 K": null, "600 K": 140, "900 K": null}, "third": {"300 K": 68, "600 K": -264, "900 K": -186}}, "undoped_conductivity_over_relaxation_time_1e18_per_ohm_m_s": {"300 K": 0.0001, "600 K": 0.048, "900 K": 0.53}, "undoped_conductivity_over_relaxation_time_by_axis_1e18_per_ohm_m_s": {"best conducting": {"300 K": 0.00015, "600 K": 0.068, "900 K": 0.71}, "second": {"300 K": 0.00012, "600 K": 0.049, "900 K": 0.49}, "third": {"300 K": 3.4e-05, "600 K": 0.026, "900 K": 0.4}}, "undoped_carriers_of_each_sign_per_cm3": {"300 K": 540000000000000.0, "600 K": 3e+17, "900 K": 3.9e+18}, "fermi_level_above_the_conduction_band_bottom_eV": {"300 K": [-0.04, 0.03, 0.16, 0.39], "600 K": [-0.15, -0.03, 0.12, 0.38], "900 K": [-0.2, -0.12, 0.07, 0.36]}, "conductivity_mass_in_electron_masses": {"300 K": [0.25, 0.26, 0.29, 0.38], "600 K": [0.28, 0.29, 0.31, 0.4], "900 K": [0.32, 0.32, 0.34, 0.43]}, "seebeck_mass_in_electron_masses": {"300 K": [0.39, 0.41, 0.84, 1.0], "600 K": [0.64, 0.67, 0.91, 1.0], "900 K": [0.86, 0.87, 0.96, 1.0]}, "highest_power_factor_over_relaxation_time_1e10_W_per_m_K2_s": {"300 K": 15, "600 K": 41, "900 K": 64}, "doping_at_that_power_factor_per_cm3": {"300 K": 3e+20, "600 K": 3e+20, "900 K": 4e+20}, "seebeck_coefficient_at_that_power_factor_microvolt_per_K": {"300 K": -78, "600 K": -123, "900 K": -148}, "with_a_coefficient_of_at_least_100_microvolt_per_K": {"highest_power_factor_over_relaxation_time_1e10_W_per_m_K2_s": {"300 K": 13}, "doping_at_that_power_factor_per_cm3": {"300 K": 1e+20}, "seebeck_coefficient_at_that_power_factor_microvolt_per_K": {"300 K": -101}}, "gap_of_these_bands_eV": 0.5}, "ground_state": {"method": "r²SCAN", "program": "dft", "energy_above_hull_meV_per_atom": 0, "magnetic_order": "none"}, "notes_on_the_results": {"notes": ["The undoped crystal's own electrons and holes change the coefficient by 10 μV/K or more up to 10¹⁸ per cm³ at 600 K and up to 10¹⁹ at 900 K, and the second set's often at heavier doping and lower temperature too. Those values hang on the gap, and on giving electrons and holes the same relaxation time. r²SCAN usually makes a gap too narrow. HSE06 gives these bands a gap of 0.76 eV.", "The bands have a gap of 0.50 eV, against a gap of 0.51 eV without spin–orbit coupling.", "Within 0.3 eV of their bottom, the conduction bands have minima at Γ (one valley), at a point near k = (0.37, 0.01, −0.33) (2 valleys, in one spin–orbit branch, 0.14 eV higher) and at a point near k = (0.37, 0.03, −0.25) (2 valleys, in one spin–orbit branch, 0.17 eV higher). Here k is in the reciprocal axes of the conventional cell. Valleys with a barrier of under 15 meV between them count as one. Where the coupling parts the spins, a valley that is named for a point may lie beside it. Where two bands cross, the interpolation can make the crossing look like a valley.", "The sums count the calculated bands' states within 1.2 eV of the band edges, with BoltzTraP2's limit on the Fermi function's argument (fd._FD_XMAX) set to 60. For the second set, our script finds the mean squared velocity at each energy in bins of 0.005 meV, on up to eight randomly shifted k-meshes.", "BoltzTraP2 interpolated the bands from 2,548 k-points that symmetry leaves distinct, and misses further points near the edges by about 1 meV. The crystal's lattice planes lie up to 8.3 Å apart, so each k-point near a band edge was put on a line of 16 across the zone, at right angles to those planes. As a check, the sums were repeated with lines of half as many, and with a Fourier series that is smoother from one line to the next, each time with other random shifts. That changes the given tables of Seebeck coefficients and conductivities by 4% or less, with a coefficient's size taken as at least 86 μV/K and at most 500. Any that it changes by over 5%, or doesn't give, is null, as is an axis's coefficient wherever its conductivity is. So is any mass or power factor that rests on one, or itself changes by over 10%, or whose best doping isn't settled.", "The highest power factor is sought among the dopings of 10¹⁷ to 10²¹ per cm³ that give the coefficient the carriers' own sign, and leave the Fermi level within 0.5 eV of the gap. At 300 K its coefficient is under 100 μV/K in size, so the carriers' own conduction of heat would leave a poor thermoelectric.", "The remaining notes are on the crystal's structure and ground state.", "At its size, the gap in r²SCAN is typically 20 to 40% too narrow, by our tests, and can be under half the real one."]}, "run_times": {"this_property": ["r²SCAN+SOC single point with band energies, 4 runs (12 atoms, 90 k-points): from 53 s (bands at 98 k-points) to 91 s (bands at 269 k-points) on 16 vCPUs (AMD EPYC), summing to 4.4 min.", "r²SCAN+SOC single point with band energies, 8 runs (12 atoms, 90 k-points): from 83 s to 3.9 min (both of those: bands at 239 k-points) on 16 vCPUs (Intel Xeon), summing to 21 min.", "BoltzTraP2, band interpolation and Boltzmann transport, 3 runs (12 atoms, 14 bands): from 44 s (1,984 irreducible k-points) to 60 s (2,548 irreducible k-points) on 4 vCPUs (AMD EPYC), summing to 2.6 min.", "BoltzTraP2, band interpolation and search for valleys (12 atoms, 14 bands, 637 irreducible k-points): 8 s on 4 vCPUs (AMD EPYC).", "Together these used 7.0 vCPU-hours."]}}